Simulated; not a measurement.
{"formula": "FeRuAlSi", "space_group": "F-43m", "property": "Bader charges", "method": {"name": "r²SCAN, with Bader's analysis of the density", "program": "our DFT code", "known_error": "In our tests on over 100 crystals, our DFT code's and VASP's mean charges of an element differed by 0.01 e in the median, and by about 0.3 e at most, in perchlorates, where our DFT code's match a calculation with all the electrons."}, "notes": ["A Bader charge is not an oxidation state: in a salt it's usually smaller, and in an alloy it also counts how the atoms share the space.", "Our own script averages the atoms' charges, and gives any maximum of the density on a bond between two like atoms of a non-metal or metalloid to those atoms.", "Electrons between the atoms, as in an electride, count as an atom's unless the density has a maximum there.", "The remaining notes are on the crystal's structure and ground state.", "r²SCAN puts the magnetic metals Cr, Fe and Co too low in energy beside many of their compounds, so one that has been made can seem unstable, most of all where that element is among its competing phases."], "caution": "The crystal's structure or ground state is in some doubt; see the notes after the results.", "structure": {"cell": {"a": 5.736}, "sites": [["Fe", "4a", 0, 0, 0], ["Ru", "4b", 0.5, 0.5, 0.5], ["Al", "4c", 0.25, 0.25, 0.25], ["Si", "4d", 0.75, 0.75, 0.75]], "relaxed_in": "r²SCAN", "starting_structure": "a calculated one from the Alexandria database"}, "values": {"mean_charges_e": {"Fe": -0.62, "Ru": -1.96, "Al": 2.19, "Si": 0.39}, "mean_basin_volumes_Å3": {"Fe": 12.8, "Ru": 19.1, "Al": 4.3, "Si": 11.0}}, "ground_state": {"method": "r²SCAN", "program": "our DFT code", "energy_above_hull_meV_per_atom": 99, "magnetic_order": "antiferromagnetic", "kind_of_order_is_decided_in_this_method": false}, "notes_on_the_results": {"notes": ["The remaining notes are on the crystal's structure and ground state.", "The magnetic order is undecided, since the lowest states are too close to rank with confidence. DFT often gives a metal weak moments that the real one lacks, so this one's may not be real."]}, "run_times": {"this_property": ["Our DFT code, r²SCAN single point with Bader charges (8 atoms, 864 k-points, spin-polarised): 62 s on 4 vCPUs (AMD EPYC)."]}}